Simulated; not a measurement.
{"formula": "Sr2Mg3Zn", "space_group": "R-3m", "property": "Bader charges", "method": {"name": "r²SCAN, with Bader's analysis of the density", "program": "our DFT code", "known_error": "In our tests on over 100 crystals, our DFT code's and VASP's mean charges of an element differed by 0.01 e in the median, and by about 0.3 e at most, in perchlorates, where our DFT code's match a calculation with all the electrons."}, "notes": ["A Bader charge is not an oxidation state: in a salt it's usually smaller, and in an alloy it also counts how the atoms share the space.", "Our own script averages the atoms' charges, and gives any maximum of the density on a bond between two like atoms of a non-metal or metalloid to those atoms.", "Electrons between the atoms, as in an electride, count as an atom's unless the density has a maximum there."], "structure": {"cell": {"a": 6.259, "c": 15.341}, "sites": [["Sr", "6c", 0, 0, 0.3735], ["Mg", "9d", 0.5, 0, 0.5], ["Zn", "3a", 0, 0, 0]], "relaxed_in": "r²SCAN", "starting_structure": "a calculated one from the Alexandria database"}, "values": {"mean_charges_e": {"Sr": 1.18, "Mg": -0.17, "Zn": -1.83}, "mean_basin_volumes_Å3": {"Sr": 23.7, "Mg": 27.8, "Zn": 42.8}}, "ground_state": {"method": "r²SCAN", "program": "our DFT code", "energy_above_hull_meV_per_atom": 41, "magnetic_order": "none"}, "run_times": {"this_property": ["Our DFT code, r²SCAN single point with Bader charges (6 atoms, 8×8×8 k-mesh): 12 s on 4 vCPUs (AMD EPYC)."]}}